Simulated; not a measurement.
{"formula": "MgCu2Au", "space_group": "Pmmn", "property": "Mössbauer parameters", "of": {"nucleus": "197Au"}, "method": {"name": "r²SCAN", "program": "dft", "known_error": "Those of linear gold(I) were 11 to 38% too small, and those of square-planar gold(III) up to 1.9 mm/s off, most of all where the measured one is near zero."}, "notes": ["Spin–orbit coupling is left out, which can move the gradients at and beside Au. In our tests it moved some heavy elements' by next to nothing, and Bi's in Bi₂Se₃ by over half.", "The line was fitted to shifts from −1.47 to +2.45 mm/s, so one outside that range may be further off."], "structure": {"origin_choice": 2, "cell": {"a": 4.432, "b": 5.484, "c": 4.738}, "sites": [["Mg", "2a", 0.25, 0.25, 0.1626], ["Cu", "4e", 0.25, 0.5007, 0.6591], ["Au", "2b", 0.25, 0.75, 0.1807]], "relaxed_in": "r²SCAN", "starting_structure": "a calculated one from the Open Quantum Materials Database"}, "values": {"sites": {"Au": {"isomer_shift_mm_per_s": null, "quadrupole_splitting_mm_per_s": 0.77, "Vzz_1e21_V_per_m2": 6.81, "asymmetry": 0.65, "Vzz_axis": "along b (towards a neighbouring Mg)"}}}, "ground_state": {"method": "r²SCAN", "program": "dft", "energy_above_hull_meV_per_atom": 92, "magnetic_order": "none"}, "notes_on_the_results": {"notes": ["The parameters are for atoms at rest. Velocities are for the γ ray of 77.3 keV. The splitting has the sign of eQVzz, for the ground level's tabulated quadrupole moment Q of +547 mb (Stone, IAEA, INDC(NDS)-0833, 2021).", "At Au the isomer shift comes out as +3.74 mm/s.", "At Au, a coarser mesh of k-points changes the quadrupole splitting by 0.06 mm/s.", "By Löwdin's projections in the DFT code, Au's d orbitals hold 9.78 electrons, and dxy + dx²−y² − (dxz + dyz)/2 − dz² is −0.01, with z along the axis of Vzz. These counts move charge from anions to cations, so they compare only between sites with like neighbours, and to about 0.03 electron. A positive imbalance makes Vzz more positive, but uneven p orbitals, which aren't counted, often outweigh it.", "The isomer shift is against a source in Pt, from the density at the nucleus by a straight line that is fitted to the measured shifts of 12 sites. It misses those by nearly a fifth of their range, so the shift isn't given as a value."]}, "run_times": {"this_property": ["r²SCAN single point with electric field gradients (8 atoms, 3,432 k-points): 80 s on 4 vCPUs (Intel Xeon).", "r²SCAN single point with electric field gradients on a coarser k-mesh as a check (8 atoms, 1,512 k-points): 90 s on 4 vCPUs (Intel Xeon).", "r²SCAN single point (8 atoms, 784 k-points): 36 s on 4 vCPUs (AMD EPYC).", "Together these used 14 vCPU-minutes."]}}